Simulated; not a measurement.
{"formula": "Rb2HgI4", "space_group": "P2_1/m", "property": "Bader charges", "method": {"name": "r²SCAN+rVV10, with Bader's analysis of the density", "program": "our DFT code", "known_error": "In our tests on over 100 crystals, our DFT code's and VASP's mean charges of an element differed by 0.01 e in the median, and by about 0.3 e at most, in perchlorates, where our DFT code's match a calculation with all the electrons."}, "notes": ["A Bader charge is not an oxidation state: in a salt it's usually smaller, and in an alloy it also counts how the atoms share the space.", "Our own script averages the atoms' charges, and gives any maximum of the density on a bond between two like atoms of a non-metal or metalloid to those atoms.", "The values leave out spin–orbit coupling.", "The remaining notes are on the crystal's structure and ground state.", "The gap of a halide in r²SCAN+rVV10 is typically 25 to 35% too narrow, by our tests.", "With spin–orbit coupling a gap in r²SCAN+rVV10 is usually too narrow, so it needn't be nearer the real one than the gap without."], "values": {"mean_charges_e": {"Rb": 0.84, "Hg": 0.41, "I": -0.52}, "mean_basin_volumes_Å3": {"Rb": 30.6, "Hg": 27.6, "I": 55.4}}, "structure": {"cell": {"a": 8.068, "b": 8.185, "c": 9.914, "beta": 108.11}, "sites": [["Rb", "2e", 0.2293, 0.25, 0.0572], ["Rb", "2e", 0.2468, 0.25, 0.5629], ["Hg", "2e", 0.7766, 0.25, 0.1964], ["I", "2e", 0.5879, 0.25, 0.3903], ["I", "2e", 0.59, 0.25, 0.9061], ["I", "4f", 0.0164, 0.5127, 0.2586]], "relaxed_in": "r²SCAN+rVV10", "starting_structure": "a calculated one, made by putting other elements into a structure from the Materials Project or the Crystallography Open Database and relaxing it with the learned potential PET-OMat"}, "ground_state": {"method": "r²SCAN+rVV10", "program": "our DFT code", "energy_above_hull_meV_per_atom": 4, "magnetic_order": "none"}, "run_times": {"this_property": ["Our DFT code, r²SCAN+rVV10 single point with Bader charges (14 atoms, 72 k-points): 19 s on 16 vCPUs (Intel Xeon)."]}}